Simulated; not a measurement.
{"formula": "Rb2C6O4Br2·2H2O", "space_group": "P2_1/c", "property": "surface energy and band edges", "of": {"face": "(1 1 -1)", "termination": "Br (out of BrH), with half a plane of Rb2O2 at 0.38 Å, H (out of BrH) at 0.78 Å and OH at 1.08 Å beneath it as cut"}, "method": {"name": "r²SCAN+rVV10 on a slab, with HSE06 for the band edges that are marked so", "program": "dft", "known_error": "In our tests on ten faces, ionisation energies were on average 0.4 eV off in HSE06 and 0.8 in r²SCAN, and up to 1.1 and 1.7 too low (MgO), and seven faces' affinities 0.3 and 0.4 eV off on average, and up to 0.9 and 1.2; the surface energy is untested."}, "notes": ["The cut isn't flat, but goes round some atoms.", "The cut breaks 7.9 Rb–O (2.82 to 2.98 Å) and 2.6 Rb–Br (3.69 Å) bonds per nm², besides 1.3 H···O (1.98 Å) hydrogen bonds, for the two new faces together.", "The slab is bare and stoichiometric. A learned potential (PET-OMat) chose its cut and starting positions, from which r²SCAN+rVV10 relaxed it, with its middle held. A reconstruction may have been missed.", "The remaining notes are on the crystal's structure and ground state.", "The gap in r²SCAN+rVV10 is typically 20 to 30% too narrow, by our tests."], "caution": "The crystal's structure or ground state is in some doubt; see the notes after the results.", "values": {"surface_energy_J_per_m2": 0.31, "ionisation_energy_eV": 5.02, "electron_affinity_eV": 3.47, "ionisation_energy_hse06_eV": 5.43, "electron_affinity_hse06_eV": 3.13, "gap_at_face_eV": 1.55, "tensile_surface_stress_averaged_over_directions_N_per_m": -0.2, "outer_atoms_move_out_from_slab_middle_A": {"Br": -0.01}}, "structure": {"cell": {"a": 3.899, "b": 9.417, "c": 15.184, "beta": 100.51}, "sites": [["Rb", "4e", 0.1274, 0.1624, 0.2989], ["H", "4e", 0.4936, 0.0715, 0.7547], ["H", "4e", 0.4042, 0.1436, 0.6615], ["C", "4e", 0.3748, 0.643, 0.4956], ["C", "4e", 0.3737, 0.5667, 0.5744], ["C", "4e", 0.4899, 0.5877, 0.4202], ["O", "4e", 0.2721, 0.6147, 0.6423], ["O", "4e", 0.344, 0.0629, 0.6954], ["O", "4e", 0.4904, 0.6524, 0.3487], ["Br", "4e", 0.2231, 0.6649, 0.9915]], "relaxed_in": "r²SCAN+rVV10", "starting_structure": "a measured one from the Crystallography Open Database", "slab": {"atoms": 240, "thickness_A": 21.6, "surface_cell": {"a": 10.19, "b": 14.97, "gamma": 91.7}}}, "ground_state": {"method": "r²SCAN+rVV10", "program": "dft", "energy_above_hull_meV_per_atom": 250, "magnetic_order": "none"}, "notes_on_the_results": {"notes": ["Another cut of this face gives 0.26 J/m².", "The remaining notes are on the crystal's structure and ground state.", "Its volume ends 5% smaller than in the measured structure from which it began."]}, "run_times": {"this_property": ["The learned potential PET-OMat, first guess at the structure, which DFT may not use (40 atoms): 20 s on 4 vCPUs (AMD EPYC).", "The learned potential PET-OMat, screening and relaxations of candidate slabs, 4 runs: from 3.4 min (at most 128 atoms, 1 face) to 21 min (at most 128 atoms, 9 faces) on 16 vCPUs (AMD EPYC), summing to 49 min.", "r²SCAN+rVV10 relaxation in a fixed cell, 10 runs (cell with vacuum): from 63 s (80 atoms, 5 k-points, 10 steps) to 5.2 min (240 atoms, 4 k-points, 7 steps) on 16 vCPUs (Intel Xeon), summing to 26 min.", "r²SCAN+rVV10 single point, 18 runs: from 11 s (40 atoms, 42 k-points) to 3.7 min (240 atoms, 4 k-points, cell with vacuum) on 16 vCPUs (Intel Xeon), summing to 22 min.", "r²SCAN+rVV10 single point with band energies, 7 runs: from 8 s (40 atoms, 24 k-points, bands at 1 k-point) to 9.7 min (200 atoms, 6 k-points, bands at 12 k-points, cell with vacuum) on 16 vCPUs (Intel Xeon), summing to 29 min.", "HSE06 single point with band energies (40 atoms, 24 k-points, bands at 1 k-point): 52 s on 32 vCPUs (Intel Xeon).", "HSE06 single point, 5 runs (cell with vacuum): from 2.6 min (80 atoms, 4 k-points) to 5.4 min (160 atoms, 2 k-points) on 16 vCPUs (Intel Xeon), summing to 22 min.", "Together these used 40 vCPU-hours.", "These runs were for 5 cuts of its faces together."]}}